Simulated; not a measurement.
{"title": "Infrared bands before and after a step. Si₂H₆(g) → SiH₃* + SiH₃*, at the two atoms of one dimer (bare Si and bare Ge) on otherwise H-covered Si(001)-2×1", "sort": "dissociative adsorption", "process": "epitaxy on Si from the vapour, or its doping, pretreatment or contamination", "equation": "Si₂H₆(g) → SiH₃* + SiH₃*", "surface": "H-covered Si(001)-2×1: rows of dimers, eight to a cell. Each dangling bond bears H, except at the reacting site. The site is the two atoms of one dimer (Si and Ge), which are bare. What it costs to uncover a site isn't counted. In the equation, * marks a group on the surface.", "molecules": ["disilane"], "series": [{"series": "dissociative adsorption, as the site's atoms change (reaction: Si₂H₆(g) → SiH₃* + SiH₃*; crystal: Si; face: (001)-2×1; cover of the other sites: H; site: the two atoms of one dimer)", "what_changes": "the site's atoms", "here": "at the two atoms of one dimer (bare Si and bare Ge)"}, {"series": "dissociative adsorption, as the reaction changes (crystal: Si; face: (001)-2×1; cover of the other sites: H; at the two atoms of one dimer (bare Si and bare Ge))", "what_changes": "the reaction", "here": "Si₂H₆(g) → SiH₃* + SiH₃*"}, {"series": "dissociative adsorption, as the crystal changes (reaction: Si₂H₆(g) → SiH₃* + SiH₃*; face: (001)-2×1; cover of the other sites: H; strain: that of growth on Si; at the two atoms of one dimer (bare Si and bare Ge))", "what_changes": "the crystal", "here": "Si"}, {"series": "dissociative adsorption, as the face changes (reaction: Si₂H₆(g) → SiH₃* + SiH₃*; crystal: Si; cover of the other sites: H; site's atoms: Si and Ge)", "what_changes": "the face", "here": "(001)-2×1, at the two atoms of one dimer (bare Si and bare Ge)"}, {"series": "dissociative adsorption, as the site changes (reaction: Si₂H₆(g) → SiH₃* + SiH₃*; crystal: Si; face: (001)-2×1; cover of the other sites: H; site's atoms: Si and Ge)", "what_changes": "the site", "here": "at the two atoms of one dimer (bare Si and bare Ge)"}], "method": {"structures": "The slab has 7 atomic layers, and was built at the bulk's r²SCAN+rVV10 lattice constants. Its lowest two layers are held, as is the underside's ending of H. The top's reconstruction and cover were chosen, and weren't tested against others. A learned potential (or in a few steps a rule) proposed the step's product, and r²SCAN+rVV10 in our DFT code relaxed it and the surface before the step. Lower forms may exist. The group at Si159 after the step was first turned by half a turn about its bond to Si11, from the top of its torsion. The periodic cell is 15.37 by 15.37 Å at 90°, with about 10 Å of vacuum along z. For this record each method relaxed all but the 64 held atoms again, in that same cell, by our quasi-Newton optimiser on VASP's forces, to 0.015 eV/Å unless a doubt says otherwise.", "dft": "Plane-wave PAW DFT in VASP 6.6.1, with a cutoff of 520 eV, the single k-point (0.25, 0.25), Gaussian smearing of 0.02 eV, a dipole correction, and no spin unless a note says so. A value is r²SCAN+rVV10's unless it names another method.", "vibrations": "Each method's force constants are from central differences of its forces, at ±0.03 Å, or ±0.015 Å for an H on C, N, O, F or another H. Only the atoms whose positions are listed move: the added and the reacting groups, some other groups whose bond to H the step stretches, shortens or turns, and some of the atoms that hold them. The others are held in place, and atoms that a translation of the slab relates share their constants.", "bands": "A band gathers nearby modes with one assignment, and gives their summed intensity and their mean wavenumber, weighted by the intensities of r²SCAN+rVV10's modes. Another method's modes, and those with every moving H replaced by D, are matched by overlap, and left out where that is poor. Modes under 300 cm⁻¹ aren't given, nor the slab's own, nor most that are dark because like groups move out of phase. A band's coupling is the kinetic energy that the held neighbours would have as free masses, as a share of its own. It's stated from 4%, where the band is less sure, and the band is left out from 8%, or from 30% for a ligand's own motion. Some that are given still lie among the slab's own phonons, and would mix with them.", "assignments": "Our code makes the assignments, by each bond's share of the potential energy and the bends' kinetic energies. Shares are rough for bends, and for bonds in a ring or a bridge, so a name with a share under half is unsure too. “On” lists a group's bonded neighbours, and a dash says nothing of a bond's order. Symmetric and antisymmetric compare a bridge's bonds to like atoms, and otherwise the like bonds of the atom that is named first. A force constant is the Cartesian one between the bond's two atoms, along the bond, and not a valence one.", "intensities": "An intensity is the usual double-harmonic one, per mole of cells, for only the named directions of the field. The normal one is from the slope of the whole cell's dipole, so it includes the slab's screening, and is that for a field in the vacuum. That slope is found from the forces in fields of ±0.1 V/Å. The in-plane one sums both directions, from PBEsol's Born charges by perturbation theory, with no dipole correction. These are rough on so few k-points, and what their sum misses zero by is taken off the slab's own heavy atoms.", "anharmonicity": "“With anharmonicity” is an estimate for stretches of H, which takes each bond as a Morse oscillator whose exponent is from DFT's forces at ±0.06 Å, with one exponent for all of a carbon's H. It's rough for hydrogen-bonded groups."}, "known_errors": ["Against 31 measured bands of groups on semiconductors, r²SCAN+rVV10's wavenumbers (with anharmonicity for stretches of H, and otherwise harmonic) are a median 0.6% off, or 12 cm⁻¹, with 12 too high. 30 are within 6%, and the worst is 7% off. Of 23 differences of 20 cm⁻¹ or more between like bands, 23 have the right sign, and their median error is 30%. That passed our marks, which were a median of 2.5%, nine in ten within 6%, four signs in five, and differences to 50%.", "Intensities weren't checked on surfaces. In 21 measured bands of 8 small gases, r²SCAN+rVV10's are a median 18% off, and lie between 0.7 and 1.6 times the measured ones, which are themselves unsure by 10 to 20%.", "The former's intensities of over 10 km/mol changed by a median of under 1% (at most 87%).", "The former's intensities of over 10 km/mol changed by a median 3% (at most 25%).", "Wavenumbers are unscaled, and are for this one structure at rest, with its periodic images moving in phase. Overtones, Fermi resonances, line widths, temperature, other conformers and sites, and coupling to groups that are held are all left out."], "after_the_step": {"moving_atoms": "GeSi₃H₆", "modes_given": "18 of 30", "bands": [{"assignment": "antisymmetric Si–H stretch of SiH₃ on Ge", "at": "Si160", "modes": 2, "harmonic_per_cm": {"r²SCAN+rVV10": 2219, "rev-vdW-DF2": 2151, "PBEsol": 2154}, "with_anharmonicity_per_cm": 2142, "harmonic_with_D_per_cm": 1603, "bond_Å": {"r²SCAN+rVV10": 1.484, "rev-vdW-DF2": 1.496, "PBEsol": 1.499}, "force_constant_eV_per_Å2": 16.7}, {"assignment": "antisymmetric Si–H stretch of SiH₃ on Si", "at": "Si159", "modes": 2, "harmonic_per_cm": {"r²SCAN+rVV10": 2211, "rev-vdW-DF2": 2142, "PBEsol": 2143}, "with_anharmonicity_per_cm": 2135, "harmonic_with_D_per_cm": 1598, "bond_Å": {"r²SCAN+rVV10": 1.486, "rev-vdW-DF2": 1.497, "PBEsol": 1.5}, "force_constant_eV_per_Å2": 16.5}, {"assignment": "symmetric Si–H stretch of SiH₃ on Ge", "at": "Si160", "modes": 1, "harmonic_per_cm": {"r²SCAN+rVV10": 2202, "rev-vdW-DF2": 2132, "PBEsol": 2132}, "with_anharmonicity_per_cm": 2126, "harmonic_with_D_per_cm": 1566, "bond_Å": {"r²SCAN+rVV10": 1.484, "rev-vdW-DF2": 1.496, "PBEsol": 1.499}, "force_constant_eV_per_Å2": 16.7}, {"assignment": "symmetric Si–H stretch of SiH₃ on Si", "at": "Si159", "modes": 1, "harmonic_per_cm": {"r²SCAN+rVV10": 2198, "rev-vdW-DF2": 2126, "PBEsol": 2126}, "with_anharmonicity_per_cm": 2121, "harmonic_with_D_per_cm": 1563, "bond_Å": {"r²SCAN+rVV10": 1.486, "rev-vdW-DF2": 1.497, "PBEsol": 1.5}, "force_constant_eV_per_Å2": 16.5}, {"assignment": "antisymmetric deformation of SiH₃ on Ge", "at": "Si160", "share_percent": 66, "mixed_with": "antisymmetric deformation of SiH₃ on Si (34%)", "modes": 2, "harmonic_per_cm": {"r²SCAN+rVV10": 940, "rev-vdW-DF2": 907, "PBEsol": 889}, "harmonic_with_D_per_cm": 673}, {"assignment": "antisymmetric deformation of SiH₃ on Si", "at": "Si159", "share_percent": 65, "mixed_with": "antisymmetric deformation of SiH₃ on Ge (34%)", "modes": 2, "harmonic_per_cm": {"r²SCAN+rVV10": 934, "rev-vdW-DF2": 903, "PBEsol": 884}, "harmonic_with_D_per_cm": 669, "normal_intensity_km_per_mol": {"r²SCAN+rVV10": 0.1, "rev-vdW-DF2": 0.1, "PBEsol": 0.1}}, {"assignment": "umbrella of SiH₃ on Si", "at": "Si159", "share_percent": 63, "mixed_with": "umbrella of SiH₃ on Ge (36%)", "modes": 1, "harmonic_per_cm": {"r²SCAN+rVV10": 866, "rev-vdW-DF2": 835, "PBEsol": 810}, "harmonic_with_D_per_cm": 643}, {"assignment": "umbrella of SiH₃ on Ge", "at": "Si160", "share_percent": 63, "mixed_with": "umbrella of SiH₃ on Si (36%)", "modes": 1, "harmonic_per_cm": {"r²SCAN+rVV10": 847, "rev-vdW-DF2": 817, "PBEsol": 793}, "harmonic_with_D_per_cm": 629}, {"assignment": "rock of SiH₃ on Si", "at": "Si159", "share_percent": 75, "modes": 2, "harmonic_per_cm": {"r²SCAN+rVV10": 524, "rev-vdW-DF2": 501, "PBEsol": 489}, "range_per_cm": [519, 524], "harmonic_with_D_per_cm": 419, "normal_intensity_km_per_mol": {"r²SCAN+rVV10": 0.7, "rev-vdW-DF2": 0.6, "PBEsol": 0.5}}, {"assignment": "rock of SiH₃ on Ge", "at": "Si160", "share_percent": 78, "modes": 2, "harmonic_per_cm": {"r²SCAN+rVV10": 504, "rev-vdW-DF2": 486, "PBEsol": 476}, "harmonic_with_D_per_cm": 377, "normal_intensity_km_per_mol": {"r²SCAN+rVV10": 0.0, "rev-vdW-DF2": 0.1, "PBEsol": 0.1}}, {"assignment": "Si–Si stretch of SiH₃ on Si", "at": "Si159", "share_percent": 76, "mixed_with": "motion of the slab's own bonds (23%)", "modes": 1, "harmonic_per_cm": {"r²SCAN+rVV10": 467, "rev-vdW-DF2": 451, "PBEsol": 454}, "harmonic_with_D_per_cm": 459, "normal_intensity_km_per_mol": {"r²SCAN+rVV10": 0.0, "rev-vdW-DF2": 0.0, "PBEsol": 0.1}, "in_plane_intensity_km_per_mol": {"PBEsol": 0.4}, "bond_Å": {"r²SCAN+rVV10": 2.333, "rev-vdW-DF2": 2.346, "PBEsol": 2.335}, "force_constant_eV_per_Å2": 9.2}, {"assignment": "Ge–Si stretch of SiH₃ on Ge", "at": "Si160", "modes": 1, "harmonic_per_cm": {"r²SCAN+rVV10": 353, "rev-vdW-DF2": 339, "PBEsol": 344}, "harmonic_with_D_per_cm": 339, "normal_intensity_km_per_mol": {"r²SCAN+rVV10": 0.0, "rev-vdW-DF2": 0.0, "PBEsol": 0.0}, "in_plane_intensity_km_per_mol": {"PBEsol": 0.0}, "bond_Å": {"r²SCAN+rVV10": 2.372, "rev-vdW-DF2": 2.388, "PBEsol": 2.375}, "force_constant_eV_per_Å2": 8.6}], "agreement": "rev-vdW-DF2's wavenumbers lie a mean 3.5% below r²SCAN+rVV10's, and it agrees on the order of 11 of 11 pairs of bands 20 to 200 cm⁻¹ apart. PBEsol's wavenumbers lie a mean 4.5% below r²SCAN+rVV10's, and it agrees on the order of 11 of 11 pairs of bands 20 to 200 cm⁻¹ apart."}, "difference_spectrum": {"about": "r²SCAN+rVV10's harmonic spectrum of the moving groups alone, after the step less before, for a field along the normal, with Gaussian lines 20 cm⁻¹ wide at half height. These are its largest peaks above 1010 cm⁻¹ that come from the bands given, each as the km/mol of one line of the same height. A band that only shifts makes a loss beside a gain, though one of the two can be too low or too weak to be listed. Gases aren't included. Nor are any groups that were held, whose intensities can change by as much or more, as an adsorbate screens or turns them.", "peaks": [{"per_cm": 2202, "mostly": "symmetric Si–H stretch of SiH₃ on Ge"}]}, "notes": ["No bands were calculated before the step, where the reacting site has only bare atoms."], "run_times": ["r²SCAN+rVV10 relaxation in VASP, after a rough warm-up in PBEsol (166 atoms): 2,130 s on 32 vCPUs (Intel Xeon).", "r²SCAN+rVV10 force constants and dipole derivatives by finite differences in VASP, after a rough warm-up in PBEsol, 3 runs (166 atoms): 4,030 to 7,686 s each on 32 vCPUs (Intel Xeon).", "r²SCAN+rVV10 forces in two fields along the normal in VASP, after a rough warm-up in PBEsol (166 atoms): 1,027 s on 32 vCPUs (Intel Xeon).", "rev-vdW-DF2 relaxation in VASP, after a rough warm-up in PBEsol (166 atoms): 2,520 s on 16 vCPUs (Intel Xeon).", "rev-vdW-DF2 force constants and dipole derivatives by finite differences in VASP, after a rough warm-up in PBEsol, 2 runs (166 atoms): 7,698 to 8,686 s each on 16 vCPUs (Intel Xeon).", "rev-vdW-DF2 forces in two fields along the normal in VASP, after a rough warm-up in PBEsol (166 atoms): 1,324 s on 16 vCPUs (Intel Xeon).", "PBEsol relaxation in VASP, after a rough warm-up in PBEsol (166 atoms): 1,108 s on 16 vCPUs (AMD EPYC).", "PBEsol force constants and dipole derivatives by finite differences in VASP, after a rough warm-up in PBEsol, 2 runs (166 atoms): 3,626 to 7,212 s each on 16 vCPUs (AMD EPYC, Intel Xeon).", "PBEsol Born charges by perturbation theory in VASP, after a rough warm-up in PBEsol (166 atoms): 3,151 s on 16 vCPUs (AMD EPYC).", "PBEsol forces in two fields along the normal in VASP, after a rough warm-up in PBEsol (166 atoms): 667 s on 16 vCPUs (AMD EPYC)."]}